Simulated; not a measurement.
{"formula": "HfPt5Au2", "space_group": "I4/mmm", "property": "optical response and colour of a metal", "method": {"name": "r²SCAN", "program": "dft", "known_error": "In our tests on 21 metals, its reflectance near 633 nm missed the measured one by 4 percentage points in the median, but by 19 to 28 in copper, TiN and AuAl₂, and in an earlier test by 38 in VN."}, "notes": ["The spectrum is that of independent particles, without local fields or spin–orbit coupling. The free electrons' damping isn't calculated, but taken as 0.1 eV. The transitions between bands are smeared by 0.1 eV, and their lifetimes, which would smooth peaks and dips, are left out.", "A reflectance is a flat surface's at normal incidence, and the colour is that of its mirror reflection in daylight. They and ε are means over polarisations. The film is free-standing and has that mean ε, and the sunlight is AM1.5G. The sphere is far smaller than the wavelength, and a value for a range is a mean over photon energy.", "r²SCAN puts the filled d bands of Au too high, so any transitions from them begin too low, in a true metal by some tenths of an eV.", "The lowest plasmon is taken as the first energy at which ε₁ rises through zero with an ε₂ under 2, or under 5 if that zero is sharp."], "values": {"unscreened_plasma_energy_of_free_electrons_eV": 3.01, "least_unscreened_plasma_energy_over_polarisations_eV": 2.88, "polarisation_of_plasmon_and_onset": "none, as they are those of the mean ε", "lowest_plasmon_eV": null, "interband_onset_eV": null, "reflectance_percent": {"450 nm": 61, "550 nm": 62, "633 nm": 60, "650 nm": 59}, "permittivity_at_633_nm": {"ε1": 2.0, "ε2": 31}, "interband_ε2": {"0.5 eV": 97, "0.75 eV": 66, "1 eV": 49, "1.25 eV": 47, "1.5 eV": 35, "2 eV": 31, "3 eV": 15, "5 eV": 9.1}, "colour_CIELAB": {"L*": 83, "a*": -2, "b*": 1, "C*": 2}, "sunlight_absorbed_by_an_opaque_piece_percent": 37, "daylight_through_a_10_nm_film_percent": 14, "width_of_hyperbolic_range_eV": 0.0, "absorption_of_a_small_sphere_in_water_um2_per_um3": {"400 to 700 nm": 12, "700 to 1350 nm": 3.7}, "mean_interband_ε2_from_800_to_2500_nm": 57}, "structure": {"cell": {"a": 4.056, "c": 15.85}, "sites": [["Hf", "2a", 0, 0, 0], ["Pt", "2b", 0, 0, 0.5], ["Pt", "8g", 0, 0.5, 0.1209], ["Au", "4e", 0, 0, 0.2534]], "relaxed_in": "r²SCAN", "starting_structure": "a calculated one from the Alexandria database"}, "ground_state": {"method": "r²SCAN", "program": "dft", "energy_above_hull_meV_per_atom": 37, "magnetic_order": "none"}, "notes_on_the_results": {"notes": ["The free electrons' plasma energy is 3.01 eV (3.1 across c and 2.9 along c). The mean ε₁ first rises through zero at 0.25 eV, but with an ε₂ of 121 that is too damped to count as a plasmon. The mean ε has no plasmon up to 24 eV.", "Up to 8 eV, the mean ε₂ of the transitions between bands has a local peak of 96 at 0.5 eV. It is already over 1 at 0.3 eV, the lowest energy that is looked at, so no onset is given.", "The absorption of a small sphere of it in water has no strong, clear peak between 0.5 and 5 eV, but rises to 57 μm² per μm³ by 5 eV. The sphere's plasmon needs ε₁ near −3.5 and a small ε₂.", "From 1.55 eV to 1.85 eV, ε₁ is negative for one polarisation and positive for another, and that is the widest of several such stretches. But to count as hyperbolic it has to be larger in size than ε₂ in both, and no such range is 0.05 eV wide. Within that stretch it comes nearest at 1.79 eV, where ε is 3.8 + 30i across c and −3.6 + 28i along c."]}, "run_times": {"this_property": ["r²SCAN single point with independent-particle optics (8 atoms, 512 k-points, 148 bands, k·p interpolation between the k-points): 2.7 min on 4 vCPUs (AMD EPYC)."]}}